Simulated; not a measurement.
{"material": "amorphous La₂Si₂O₇", "defect": "interstitial Al", "method": "These results are calculated by density functional theory, in the hybrid HSE06 unless a key names another functional. The film is modelled by 6 periodic cells, with no surface, which were chosen from 8 for a low energy, a wide gap and few dangling bonds. First the learned potential PET-MAD-S 1.6 quenched them from the melt at about 70 K/ps, with springs to keep hot anions from pairing. r²SCAN then aged each by keeping whichever of over 100 local disturbances lowered it, and r²SCAN+rVV10 relaxed it to zero stress. Plain r²SCAN then relaxed its atoms once more. Each site is a random hollow of a cell. The film only relaxes about the defect, and isn't melted or annealed with it, so an impurity that was there during growth may be bonded otherwise. The search can move the defect by a bond or more, and to another place at each charge. Our plane-wave PAW DFT code relaxed each charge at fixed volume and spin, first in r²SCAN (500 eV) from distorted starts and from the neighbouring charges' structures, and then in HSE06 (450 eV) from the best of those, at Γ. Spin–orbit coupling and zero-point motion are left out. Charged cells have Kumagai and Oba's correction, and vertical levels that of Gake et al., both in our own code, with the film's dielectric constants from perturbation theory in r²SCAN, at Γ in one to three of its cells.", "known_error": "In our tests, mostly on vacancies, H and main-group guests in oxides and nitrides, a site's thermodynamic level in HSE06 moved by 0.05 eV in VASP at the same structures (root mean square), by 0.2 in a cell four times as large, and by 0.2 with 60% more starts, which moved a mean of six sites by 0.1. Most hardly moved, and a few by 1 eV or more. Those starts moved HSE06's vertical levels by 0.4 eV, and formation energies in both HSE06 and r²SCAN by 0.2, apart from two sites in Si₃N₄. Where we compared them, HSE06's gaps of such cells lay from about 1.5 eV under measured ones (SiO₂ and AlN) to about 1 over (Nb₂O₅), so whether a level near an edge is in a real film's gap isn't settled.", "check_against_measurements": "In HSE06, eleven vertical levels in amorphous oxides were 0.9 eV from measured absorption, photoemission and detrapping energies (root mean square), which misses our bar of 0.6, though an absorption also has the attraction that these leave out. The error in a change was 1.2 eV, against 2.1 for predicting none. HSE06's thermodynamic levels in two silicate glasses failed against redox potentials in melts: under 80% of pairs were in order, and changes were worse than predicting none. A melt compensates each charge and these cells don't, and the errors follow the defect's charge, by about 1 eV for each unit.", "definitions": "A level is the Fermi level at which two relaxed charges are equal in energy, whatever barrier lies between them. A vertical level keeps the atoms of its first charge, and has no attraction between electron and hole. Each method's edges are its own highest filled and lowest empty levels of the same cell with nothing added. They can be tail states, and they and the film's own traps can lie on the miscoordinated atoms that a fast quench leaves. U is the level at which a charge gains an electron less that at which it loses one. It is given only at sites where every carrier is on or beside the defect, and the spin on the Al changes in both steps with no bond between anions made or broken, so its mean needn't be the difference of the mean levels. A carrier counts as spread if under about half of it lies in a sphere of 15 atoms' volume. So small a cell can't hold a shallow, hydrogen-like state. A state with no unpaired electron is spin-restricted. Each method has its own state of each charge, which is the lowest that it found, except that one with a spread carrier has to be 0.7 eV lower to count, and one with a carrier trapped elsewhere 0.5 eV. Charges that weren't tried can be lower, as the film itself can trap further carriers. A bond is any contact within 0.45 Å of the covalent radii's sum that no third atom bridges at over 80°. Formation energies have the Fermi level at the method's own valence edge, and exchange atoms with fcc Al. They leave out what the glass itself gained, where undoing the defect shows a gain. If the Al held all the change, its formal valence would be the charge. An atom's spin or share is that in its Voronoi cell.", "charges_tried": ["+3", "+2", "+1"], "site": "6 of 6", "place_angstrom": [4.47, 4.07, 11.07], "the_host_cells_atoms_by_number_of_bonds_in_r2scan": {"La": {"6": 3, "7": 9, "8": 8}, "O": {"2": 5, "3": 45, "4": 20}, "Si": {"4": 20}}, "structure_before_relaxing_made_from_the_r2scan_host": {"lattice_angstrom": [[11.977, -0.311, 0.285], [-0.309, 11.547, -0.32], [0.277, -0.315, 11.584]], "positions_angstrom": {"La1": [6.48, 7.74, 9.42], "La2": [6.66, 2.02, 5.07], "La3": [6.73, 9.96, 1.28], "La4": [5.47, 8.17, 4.59], "La5": [9.79, 0.38, -0.18], "La6": [0.75, 9.2, 0.28], "La7": [9.28, 1.43, 8.03], "La8": [9.36, 7.27, 3.29], "La9": [0.95, -0.21, 9.03], "La10": [10.35, 4.17, 1.32], "La11": [0.18, 10.12, 3.99], "La12": [3.38, 5.8, 7.99], "La13": [4.55, 1.27, 8.06], "La14": [1.19, 6.81, 2.99], "La15": [9.71, 8.81, 7.21], "La16": [10.14, 1.26, 3.69], "La17": [2.3, 3.26, 2.92], "La18": [10.43, 4.46, 5.61], "La19": [10.85, 5.68, 9.47], "La20": [4.13, 1.22, 0.53], "O21": [10.9, 0.72, 9.35], "O22": [4.3, 6.11, 5.93], "O23": [7.11, 6.42, 4.7], "O24": [6.88, 0.84, 7.22], "O25": [5.88, 3.31, 6.88], "O26": [1.76, 9.28, 9.64], "O27": [8.2, 0.31, 10.0], "O28": [4.76, 9.42, 2.6], "O29": [12.27, -0.19, 2.82], "O30": [6.24, 9.87, 10.7], "O31": [9.47, 3.77, 10.65], "O32": [1.03, 2.46, 6.84], "O33": [11.06, 7.54, 11.03], "O34": [10.6, 5.21, 3.43], "O35": [10.61, 9.65, 9.42], "O36": [6.36, 10.16, 8.28], "O37": [7.37, 7.7, 7.06], "O38": [9.0, 10.79, 2.36], "O39": [4.6, 4.47, 3.8], "O40": [3.07, 10.6, 7.9], "O41": [2.05, 1.42, 4.75], "O42": [12.03, 2.73, 4.66], "O43": [4.12, 8.09, 8.87], "O44": [1.0, 4.77, 1.53], "O45": [1.9, 1.77, 1.2], "O46": [6.54, 0.85, 1.4], "O47": [1.96, 8.95, 2.43], "O48": [4.11, 1.54, 3.18], "O49": [1.06, 5.03, 7.97], "O50": [8.48, 10.72, 6.93], "O51": [2.17, 5.01, 4.57], "O52": [11.52, 7.1, 7.72], "O53": [6.55, 3.22, 2.64], "O54": [7.26, 5.24, 10.86], "O55": [7.47, 9.0, 3.43], "O56": [11.27, 1.8, 1.48], "O57": [9.02, 2.71, 5.3], "O58": [3.42, 3.42, 8.47], "O59": [4.2, 3.59, 1.38], "O60": [4.5, 0.99, 5.71], "O61": [8.79, 9.69, -0.13], "O62": [8.8, 2.25, 1.72], "O63": [9.44, 6.7, 5.76], "O64": [9.03, 7.57, 9.39], "O65": [5.59, 0.6, 10.04], "O66": [7.43, 3.43, 8.99], "O67": [1.95, 6.67, 11.94], "O68": [12.51, -0.58, 11.76], "O69": [2.17, 8.09, 7.31], "O70": [0.2, 9.83, 6.65], "O71": [2.98, 1.52, 10.12], "O72": [0.68, 7.87, 5.06], "O73": [5.75, 5.52, 8.5], "O74": [10.85, 3.44, 7.93], "O75": [9.69, 9.52, 4.64], "O76": [3.6, 6.93, 3.56], "O77": [2.86, 10.77, 3.8], "O78": [0.92, 2.81, 9.33], "O79": [5.92, 5.64, 1.75], "O80": [5.99, 10.03, 5.71], "O81": [2.6, 4.29, 10.76], "O82": [3.07, 10.71, 0.98], "O83": [12.04, 4.78, 11.23], "O84": [7.89, 5.05, 6.98], "O85": [8.52, 6.01, 1.39], "O86": [11.41, 8.09, 2.69], "O87": [8.15, 0.09, 4.7], "O88": [11.52, 0.4, 5.7], "O89": [6.63, 7.78, 0.38], "O90": [7.19, 2.75, 11.6], "Si91": [0.62, 1.9, 5.38], "Si92": [2.9, 9.1, 8.48], "Si93": [7.22, 2.29, 1.43], "Si94": [6.64, 4.35, 7.83], "Si95": [7.87, 3.77, 10.53], "Si96": [0.68, 8.25, 6.63], "Si97": [6.78, -0.47, 9.98], "Si98": [7.84, 6.48, 6.12], "Si99": [3.25, 9.93, 2.38], "Si100": [8.46, 10.24, 3.81], "Si101": [5.3, 4.27, 2.32], "Si102": [7.05, 6.28, 0.76], "Si103": [0.5, 1.01, 1.19], "Si104": [1.53, 5.15, 11.66], "Si105": [9.93, 8.52, 10.4], "Si106": [0.46, 3.54, 7.94], "Si107": [3.66, 5.65, 4.53], "Si108": [6.85, 10.77, 6.81], "Si109": [3.55, 0.76, 4.46], "Si110": [2.51, 3.01, 9.75], "Al111": [4.47, 4.07, 11.07]}}, "gap_in_hse06_ev": 5.77, "gap_in_r2scan_ev": 4.46, "levels": [{"charges": "+3/+2", "above_valence_edge_in_hse06_ev": 4.45, "below_conduction_edge_in_hse06_ev": 1.31, "above_valence_edge_in_r2scan_ev": 3.57, "notes_on_hse06": ["Here a carrier lies mainly on the film's atoms beyond the defect's first neighbours at charge +2, in a trap that the film has anyway or that the defect made."]}, {"charges": "+2/+1", "above_valence_edge_in_hse06_ev": 4.17, "below_conduction_edge_in_hse06_ev": 1.6, "above_valence_edge_in_r2scan_ev": 3.54, "notes_on_hse06": ["Here a carrier lies mainly on the film's atoms beyond the defect's first neighbours at charge +2, in a trap that the film has anyway or that the defect made."]}, {"charges": "+3/+1", "above_valence_edge_in_hse06_ev": 4.31, "below_conduction_edge_in_hse06_ev": 1.46, "above_valence_edge_in_r2scan_ev": 3.55}], "vertical_levels": [{"from_charge": "+1", "to_charge": "+2", "above_valence_edge_in_hse06_ev": 1.71, "below_conduction_edge_in_hse06_ev": 4.06}], "states_in_hse06": [{"charge": "+3", "unpaired_electrons": 0, "lowest_of_the_charges_tried_at_fermi_levels": "below 4.31 eV", "formation_energy_in_r2scan_ev": -8.96, "correction_included_in_hse06_ev": 1.45, "bonds_of_the_added_Al": "O at 1.78, O at 1.81, O at 1.85, O at 1.90, O at 1.98 Å", "unpaired_electrons_tried_in_either_method": [0], "starts": {"HSE06": 1, "r²SCAN": 10}, "largest_force_ev_per_angstrom": 0.038, "relaxed_positions_of_atoms_that_moved_over_0.15_angstrom": {"La1": [6.41, 7.8, 9.28], "La2": [6.74, 2.09, 5.18], "La3": [6.46, 10.08, 1.22], "La4": [5.53, 8.24, 4.79], "La5": [9.7, 0.19, -0.06], "La6": [0.47, 8.97, 0.2], "La7": [9.41, 1.35, 8.13], "La9": [0.92, -0.3, 9.15], "La10": [10.67, 4.13, 1.3], "La17": [2.2, 3.08, 2.99], "La19": [11.24, 5.71, 9.52], "O21": [10.96, 0.69, 9.57], "O22": [4.26, 6.22, 5.8], "O25": [5.92, 3.27, 7.06], "O26": [1.7, 9.12, 9.69], "O28": [4.57, 8.8, 2.47], "O29": [12.15, -0.11, 2.97], "O31": [9.68, 4.21, 10.77], "O32": [1.05, 2.28, 7.0], "O33": [10.79, 7.43, 11.09], "O34": [10.75, 5.19, 3.35], "O35": [10.48, 9.57, 9.57], "O37": [7.27, 7.71, 6.92], "O38": [8.86, 10.91, 2.16], "O39": [4.67, 4.32, 3.91], "O40": [2.99, 10.56, 8.01], "O41": [2.01, 1.1, 4.88], "O42": [12.13, 2.65, 4.8], "O44": [1.2, 4.82, 1.48], "O45": [1.96, 1.52, 1.25], "O46": [6.73, 0.98, 1.23], "O47": [1.91, 9.12, 2.2], "O49": [1.13, 5.03, 7.71], "O54": [7.25, 5.42, 10.87], "O55": [7.34, 9.11, 3.31], "O61": [8.42, 9.46, -0.16], "O62": [8.95, 2.45, 1.78], "O64": [8.91, 7.52, 9.25], "O66": [7.71, 3.66, 9.01], "O67": [3.18, 6.42, 12.33], "O68": [12.43, -0.78, 11.92], "O75": [9.65, 9.58, 4.39], "O76": [3.75, 6.69, 3.3], "O77": [3.19, 10.62, 3.83], "O78": [0.87, 3.16, 9.45], "O79": [5.61, 5.6, 1.74], "O81": [2.87, 4.24, 10.77], "O82": [3.81, 10.78, 1.15], "O83": [12.85, 5.72, 11.36], "O84": [7.84, 5.05, 6.83], "O85": [8.19, 6.31, 1.52], "O89": [5.84, 7.65, 0.57], "O90": [7.46, 2.96, 11.59], "Si91": [0.63, 1.76, 5.51], "Si93": [7.4, 2.42, 1.38], "Si95": [8.08, 4.05, 10.56], "Si100": [8.4, 10.32, 3.63], "Si101": [5.24, 4.12, 2.39], "Si102": [6.8, 6.34, 0.79], "Si104": [2.15, 5.28, 11.78], "Si105": [9.68, 8.4, 10.4], "Al111": [4.65, 6.83, 13.25]}}, {"charge": "+2", "unpaired_electrons": 1, "carriers": "some trapped elsewhere in the film", "formation_energy_in_r2scan_ev": -5.39, "correction_included_in_hse06_ev": 0.97, "bonds_of_the_added_Al": "O at 1.76, O at 1.79, O at 1.86, O at 1.89, O at 2.06 Å", "atoms_with_most_spin": [{"atom": "La10", "spin": 0.29, "from_the_added_atom_angstrom": 6.6, "bonds": "O at 2.35, O at 2.43, O at 2.52, O at 2.60, O at 2.70, O at 2.97 Å"}, {"atom": "La16", "spin": 0.26, "from_the_added_atom_angstrom": 8.0, "bonds": "O at 2.50, O at 2.51, O at 2.51, O at 2.60, O at 2.60, O at 2.64, O at 2.67, O at 2.70 Å"}], "other_minima": [{"uncorrected_energy_over_this_in_hse06_ev": 0.7, "unpaired_electrons": 1, "carriers": "on or beside the defect"}], "unpaired_electrons_tried_in_either_method": [1], "starts": {"HSE06": 4, "r²SCAN": 21}, "largest_force_ev_per_angstrom": 0.017, "relaxed_positions_of_atoms_that_moved_over_0.15_angstrom": {"La1": [6.44, 7.8, 9.28], "La2": [6.77, 2.08, 5.2], "La4": [5.56, 8.27, 4.81], "La6": [0.61, 9.09, 0.21], "La10": [10.51, 4.08, 1.5], "La14": [1.01, 6.79, 3.1], "La19": [11.35, 5.68, 9.62], "O21": [10.99, 0.75, 9.49], "O22": [4.35, 6.19, 5.81], "O25": [5.89, 3.28, 7.05], "O28": [4.57, 8.97, 2.22], "O31": [9.69, 4.09, 10.76], "O32": [1.11, 2.27, 7.0], "O33": [10.89, 7.5, 11.05], "O34": [10.81, 5.41, 3.42], "O37": [7.26, 7.72, 6.92], "O38": [8.9, 10.85, 2.25], "O39": [4.74, 4.31, 3.86], "O41": [2.06, 1.13, 4.85], "O42": [12.21, 2.7, 4.82], "O44": [1.17, 4.93, 1.43], "O46": [6.51, 0.91, 1.2], "O49": [1.19, 5.04, 7.61], "O51": [2.33, 5.13, 4.34], "O54": [7.34, 5.41, 10.87], "O55": [7.35, 9.12, 3.39], "O57": [9.07, 2.63, 5.54], "O59": [4.18, 3.45, 1.43], "O61": [8.57, 9.55, -0.14], "O62": [8.87, 2.18, 1.58], "O64": [8.9, 7.62, 9.28], "O66": [7.71, 3.64, 8.99], "O67": [3.37, 6.36, 12.34], "O68": [12.5, -0.72, 11.87], "O71": [2.81, 1.5, 10.0], "O76": [4.05, 6.8, 3.33], "O77": [3.18, 10.62, 3.75], "O78": [0.89, 3.26, 9.42], "O79": [5.71, 5.53, 1.69], "O81": [2.9, 4.21, 10.81], "O83": [13.12, 5.92, 11.24], "O84": [7.81, 5.05, 6.81], "O85": [8.34, 6.11, 1.56], "O89": [6.08, 7.63, 0.69], "O90": [7.38, 2.92, 11.54], "Si91": [0.69, 1.78, 5.49], "Si93": [7.3, 2.3, 1.29], "Si95": [8.1, 3.99, 10.54], "Si99": [3.18, 9.84, 2.29], "Si101": [5.31, 4.07, 2.34], "Si104": [2.24, 5.34, 11.77], "Si105": [9.78, 8.47, 10.37], "Si107": [3.86, 5.6, 4.41], "Al111": [4.79, 6.89, 13.23]}}, {"charge": "+1", "unpaired_electrons": 0, "carriers": "on or beside the defect", "lowest_of_the_charges_tried_at_fermi_levels": "above 4.31 eV", "formation_energy_in_r2scan_ev": -1.85, "correction_included_in_hse06_ev": 0.25, "bonds_of_the_added_Al": "O at 1.90, O at 1.91 Å", "other_minima": [{"uncorrected_energy_over_this_in_hse06_ev": 0.1, "unpaired_electrons": 0}], "unpaired_electrons_tried_in_either_method": [0, 2], "starts": {"HSE06": 2, "r²SCAN": 34}, "largest_force_ev_per_angstrom": 0.021, "relaxed_positions_of_atoms_that_moved_over_0.15_angstrom": {"La1": [6.37, 7.74, 9.3], "La4": [5.49, 8.36, 4.69], "La7": [9.28, 1.48, 8.27], "La8": [9.23, 7.29, 3.16], "La10": [10.48, 4.09, 1.3], "La12": [3.38, 5.78, 7.69], "La14": [0.94, 6.73, 3.03], "O21": [10.91, 0.76, 9.51], "O22": [4.21, 6.39, 5.57], "O23": [7.01, 6.51, 4.62], "O29": [12.4, -0.45, 2.69], "O32": [0.95, 2.35, 6.91], "O43": [4.09, 8.05, 8.71], "O46": [6.59, 0.82, 1.23], "O49": [1.1, 5.03, 7.79], "O51": [2.24, 5.11, 4.37], "O53": [6.59, 3.06, 2.63], "O54": [7.4, 5.43, 10.98], "O55": [7.41, 9.14, 3.57], "O56": [11.32, 1.7, 1.58], "O57": [8.98, 2.84, 5.12], "O66": [7.46, 3.61, 9.03], "O67": [2.37, 6.51, 12.17], "O76": [3.72, 6.7, 2.93], "O78": [0.91, 2.96, 9.35], "O79": [5.96, 5.47, 1.74], "O80": [6.04, 10.16, 5.8], "O83": [12.22, 5.03, 11.31], "O85": [8.61, 5.44, 1.59], "O88": [11.59, 0.37, 5.55], "O89": [7.4, 7.65, 1.3], "Si95": [7.94, 3.93, 10.57], "Si101": [5.36, 4.1, 2.32], "Si102": [7.26, 6.1, 1.01], "Si104": [1.69, 5.1, 11.71], "Si107": [3.74, 5.69, 4.21], "Al111": [4.17, 6.88, 12.69]}}]}